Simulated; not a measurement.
{"formula": "Li2CeAmMo4O16", "space_group": "P-4", "property": "magnetic ground state among collinear orders", "method": {"name": "r²SCAN+U (U = 1 eV on Ce and 2.7 eV on Mo)", "program": "dft", "known_error": "On oxides and halides of Ce and uranium we have tested it on only two measured magnets, which are too few to give its error."}, "notes": ["The moments are spins alone, and a site's is that within a sphere whose radius is about 0.4 of its atom's shortest bond.", "The values with spin–orbit coupling rest on a further run, with no atom moved and the spins started along c. All the others leave it out. A small change in Ce's spin doesn't show that the coupling matters little.", "The polarisation is averaged over about 0.1 eV.", "Nearly all the compounds of Am from which the hull is built are copies of like elements' compounds, so a missing competing phase is likelier than usual.", "A partly filled 5f shell has several states in r²SCAN, and a calculation can end in one that is up to 0.1 eV per atom above the lowest, with another gap and another ranking of the magnetic orders. In our tests against measurement, r²SCAN bound trivalent americium too weakly, by about 0.8 eV for each Am atom, and tetravalent by 0.4. So it can make americium divalent where it really isn't.", "The moments on americium are the spins alone, without the orbital moment. In trivalent americium, the usual kind, the orbital moment cancels the spin, so americium may really have no moment.", "The electrons with a U may settle in several states, and this is the lowest that a search found in this cell. The moment on Ce is the spin alone, without the orbital moment, which opposes the spin and is usually larger.", "The ground state's two gaps alone don't show whether spin–orbit coupling has inverted the bands."], "caution": "Some of these results are doubtful; see the notes after them.", "structure": {"cell": {"a": 5.251, "c": 11.315}, "sites": [["Li", "2g", 0, 0.5, 0.2756], ["Ce", "1a", 0, 0, 0], ["Am", "1d", 0.5, 0.5, 0.5], ["Mo", "1b", 0, 0, 0.5], ["Mo", "1c", 0.5, 0.5, 0], ["Mo", "2g", 0, 0.5, 0.7476], ["O", "4h", 0.1482, 0.2453, 0.4154], ["O", "4h", 0.151, 0.7364, 0.8342], ["O", "4h", 0.2377, 0.3472, 0.6598], ["O", "4h", 0.2593, 0.6534, 0.0843]], "relaxed_in": "r²SCAN+U (U = 1 eV on Ce and 2.7 eV on Mo)", "starting_structure": "a guess, made by putting other elements into another crystal's structure, with its cell estimated from like compounds, by learned potentials and a fit to DFT's volumes"}, "values": {"magnetic_order": "ferromagnetic", "kind_of_order_is_decided_in_this_method": false, "net_moment_μB_per_formula_unit": 7.0, "magnetisation_T": 0.26, "site_moments_μB": {"Ce": 0.89, "Am": 5.52}, "spin_polarisation_at_fermi_level_percent": 100, "whole_band_gap_of_the_insulating_spin_eV": 3.76, "with_spin_orbit": {"sizes_of_spin_moments_μB": {"Ce": 0.89, "Am": 5.33}, "net_spin_moment_μB_per_formula_unit": 6.83}, "without_it_on_the_same_k_points": {"sizes_of_spin_moments_μB": {"Ce": 0.89, "Am": 5.52}, "net_spin_moment_μB_per_formula_unit": 7.0}, "list_of_orders": [{"order": "parallel spins", "energy_meV_per_magnetic_atom": 0}, {"order": "spins opposed in half of the Am–Am pairs at 5.25 Å and half of the Am–Ce pairs at 6.77 Å", "energy_meV_per_magnetic_atom": 1.3}, {"order": "spins opposed in 3/4 of the Am–Am pairs at 5.25 Å and half of the Am–Ce pairs at 6.77 Å", "energy_meV_per_magnetic_atom": 11.2}, {"order": "spins opposed in all of the Am–Am pairs at 5.25 Å and half of the Am–Ce pairs at 6.77 Å", "energy_meV_per_magnetic_atom": 11.8}, {"order": "Am opposed to Ce (spins opposed in none of the Am–Am pairs at 5.25 Å and all of the Am–Ce pairs at 6.77 Å)", "energy_meV_per_magnetic_atom": 72}]}, "ground_state": {"method": "r²SCAN+U", "program": "dft", "energy_above_hull_meV_per_atom": 8}, "notes_on_the_results": {"notes": ["By their coarse meshes of k-points, the list's energies can be several meV off.", "The magnetic order is undecided, since the lowest states are too close to rank with confidence. The values are for one of them.", "This is the lowest state found from 19 collinear starts. The list's distances and energies, per Ce or Am atom, are from rougher runs with fewer k-points, on the structure relaxed from parallel spins. The list leaves out further states, from +74 up.", "The ground state's Fermi level lies about 0.1 eV above a gap of about 0.6 eV, with 1 electron between them for every 24 atoms, and about 0.2 eV below a gap of about 0.8 eV, with 1 hole between them for every 24 atoms. It is a half-metal, with its gap in the minority spin. r²SCAN puts the filled 5f levels of americium too high and the empty ones too low, which can close a gap, and then makes its magnetic order and spin polarisation unreliable.", "The crystal comes out as a metal with its U, which suits insulators: a U favours moments, and an order of charges or orbitals that would open a gap can be missed."]}}